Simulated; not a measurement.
{"subject": "InAs with Hg on 3.12% of the In sites (5.6×10²⁰ cm⁻³)", "series": ["Dopants on 3.12% of the In sites of InAs (5.6×10²⁰ cm⁻³)", "Hg on In in InAs"], "host": {"name": "InAs", "space_group": "F-43m", "conventional_vectors_ang": {"a": [6.082, 0.0, 0.0], "b": [0.0, 6.082, 0.0], "c": [0.0, 0.0, 6.082]}, "about": "Its lattice was relaxed beforehand in our DFT code, with r²SCAN+rVV10.", "conduction_edge_at": "Γ", "valence_edge_at": "Γ"}, "cell": {"about": "One neutral dopant in a periodic cell with the undoped lattice, so the dopants form an ordered array, all of them substitutional, with no pairs, clusters or compensating defects. It doesn't show whether so much can be dissolved, or how much of it would be active in a real sample. In particular, one neutral dopant can't form a negative DX centre by taking another's electron.", "formula": "In31As32Hg", "nearest_dopants_apart_ang": 12.2, "vectors_ang": [[12.165, 0.0, 0.0], [0.0, 12.165, 0.0], [0.0, 0.0, 12.165]]}, "structure": {"method": "r²SCAN in VASP 6.6.1 (our patched build), on a k-mesh of 3×3×3, through Γ, with our own optimiser. PBEsol first relaxed 6 starts with no symmetry in a cell of 64 atoms: the dopant on its site, with its neighbours moved out or in, with a bond broken in either of two ways, and shaken. r²SCAN then relaxed the lowest few there, each with the symmetry that it nearly had, and the best once more with no symmetry and a bond stretched. A form with less symmetry is taken only if it's lower by about 0.03 eV. In r²SCAN, a dopant whose valence differs from the replaced atom's began with a moment, and unless one is given lost it, or was lower without it. A hybrid's own relaxation, which wasn't run, might trap a carrier that this leaves free.", "site": "In site, beside 4 As", "point_group": "-43m", "keeps_the_site's_symmetry": true, "dopant's_move_ang": 0.0, "bonds_ang": ["As 2.630", "As 2.630", "As 2.630", "As 2.630"], "the_replaced_atom's_bonds_ang": ["As 2.634", "As 2.634", "As 2.634", "As 2.634"], "atoms_near_the_dopant_ang": ["Hg 0.000 0.000 0.000", "As 1.519 1.519 1.519", "As 1.519 -1.519 -1.519", "As -1.519 1.519 -1.519", "As -1.519 -1.519 1.519"]}, "lattice_strain": {"method": "r²SCAN in VASP 6.6.1 (our patched build): the doped cell's stress, less the undoped cell's and corrected for the plane waves' cutoff and the forces left on its atoms, over the host's stiffness. This is the strain that would free the cell, to first order, averaged over the dopant's orientations. It includes the free carriers' own effect. The bands below are at the undoped lattice, and the gap's further change is the undoped host's under this strain, in r²SCAN.", "known_error": "Against measured lattices, for 17 dopants in Si, Ge, diamond, GaAs, GaSb and two oxides, the median error in the strain over the dopants' density was 0.25 Å³, or 9%, with every sign right, which passed our check. In those oxides, Nb's in SrTiO₃ was 1% too large, and Sn's in In₂O₃ 37% too small. It has no layered host.", "mean_linear_strain_percent": -0.016, "linear_strain_over_the_dopants'_density_ang3": -0.29, "gap's_further_change_eV": 0.003}, "bands": {"method": "Each method is a self-consistent run in VASP 6.6.1 (our patched build) on the structure above, with a Gaussian smearing of 0.08 eV and no spin–orbit coupling. Our own script unfolds its orbitals by projecting them on the host's Bloch states. A doped cell's band edge is where most of the weight of the host's edge state has gone, so the dopant's own states may lie in the gap beyond it. Where the dopant splits degenerate states, an edge or valley is the mean of those that fold onto one k-point of the cell. Changes are from the same cell with no dopant, and an edge's own shift is against the mean potential at the cores of the host's atoms beyond the dopant's neighbours. A share on an atom is that of the weight within all the atoms' spheres. Carriers count as free where over half of their orbital (or 35%, if that gives a whole number of them) lies on the host's few states nearest the edge, or nearly all on its nearest dozen, and the edge itself holds some. Two filled orbitals that share one such state evenly count as one. The plane waves reach 330 eV, with the PAW files As_GW, Hg and In_d_GW. The undoped host's Fermi surface for that many carriers comes from fine k-meshes of its primitive cell, in the same method, at 0 K, and gives the rigid bands' values. The unfolded band's shift and slope at 4 pairs of k-points then give the values with the dopant, and those with the same carriers in a uniform background in its place. Those points lie away from the array's Bragg planes, on HSE06's surface for the nearest of 0.5, 1, 2 or 3 carriers in the cell. An ordered array also slows an orbital just by mixing in the host's states that it folds nearby, as a random alloy wouldn't. So the slope is divided by that which the same mixture of up to 14 of the nearest would have in the rigid bands. The Fermi level and the edges keep the array's repulsion between those states, except among nearly level ones, whose mean is taken. The optical mass is ne²/ε₀ωp², with ωp unscreened, so a measured plasma edge lies lower by about √ε∞. It has no enhancement by phonons. None of these functionals has the carriers' dynamical screening, which narrows a real doped crystal's gap, and only the hybrid has part of their exchange. The absorption edge is the lowest vertical transition that the carriers don't block, whether or not it's allowed, with no excitons or band tails. The band that holds no carriers is taken to shift as its edge does. The array folds host states near the valence edge onto each other, and the dopant's self-consistent potential mixes them. The scattering potential is the root-mean-square matrix element between those that first become nearly level, about 0.24 eV from the edge and 0.52 Å⁻¹ apart, times the cell's volume. Where a second band is nearly level at the same wavevector, the mean includes the element with it too, which may be zero by symmetry. In the Born approximation the rate of scattering between them goes as its square. It isn't a mobility, and says nothing of scattering between other states. It's left out where the dopant mixes them strongly with further levels.", "known_error": "The masses missed our check against measured plasma energies: for 10 pairs of host and dopant, HSE06's median error was 32%, and the meta-GGAs' 19 to 34%. In HSE06, Mo in In₂O₃ got no mass, and counts as a miss. P in Ge was within 1%, Sn in In₂O₃ about 10% too light, C in GaAs 45% too heavy, and Nb in SrTiO₃ 65% too light. Two labs' masses for Al in ZnO themselves differ by a factor of 1.8. The rise of the absorption edge, or of the Fermi level over the valence edge, missed our check: for 10 donors in oxides and GaN, HSE06's was always above the measured one, by a median of 0.24 eV, or 82%, and the meta-GGAs' by 0.23 to 0.29 eV. It had the right order in 39 of the 41 pairs of one lab's samples that differ by over 0.05 eV. The gap's narrowing by carriers missed our check: for Si in β-Ga₂O₃ and Zn in GaAs, HSE06 gave only about 12% of that inferred from measurements, and the meta-GGAs about 5%. In our tests on F in ZnO and Al in Si, a cutoff of 620 eV with finer grids moved the meta-GGAs' change of gap, Fermi level and mass by at most 1%. For Al in 54 atoms of Si, a finer k-mesh moved HSE06's by 3%, 1% and under 1%. The array's shape matters. For 147 dopants in two shapes of cell, scaled to one concentration, r²SCAN's change of gap differed by a median of 0.012 eV (28% of it), and for one in ten by over 0.04 eV, or more than its own size. Between two shapes of cell, for 120 donors and acceptors in r²SCAN, the dopant's effect on the Fermi level differed by a median of 0.006 eV (2% of its depth), and for one in ten by over 0.04 eV (9%). Its effect on the mass differed by under 4% of the mass for nine in ten. ", "HSE06, a screened hybrid": {"k_mesh": "2×2×2, shifted off Γ", "spin": "It was run without spin.", "outcome": "Each dopant gives 1 free hole to the host's valence band, or 5.6×10²⁰ cm⁻³.", "undoped_gap_eV": 0.381, "gap_change_eV": -0.081, "conduction_edge": {"shift_eV": 0.036, "weight_kept_percent": 100, "on_the_dopant_percent": 1.4}, "valence_edge": {"shift_eV": 0.116, "weight_kept_percent": 95, "on_the_dopant_percent": 3.0}, "free_holes": {"with_the_dopant": {"fermi_level_below_the_valence_edge_eV": 0.183, "fermi_level_below_the_conduction_edge_eV": 0.483, "absorption_edge's_rise_eV": 0.276, "optical_mass_in_electron_masses": 0.437, "unscreened_plasma_energy_eV": 1.32}, "undoped_in_a_uniform_background": {"gap_change_eV": -0.008, "fermi_level_below_the_valence_edge_eV": 0.193, "absorption_edge's_rise_eV": 0.359, "optical_mass_in_electron_masses": 0.44, "unscreened_plasma_energy_eV": 1.32}, "undoped_with_rigid_bands": {"fermi_level_below_the_valence_edge_eV": 0.19, "absorption_edge's_rise_eV": 0.364, "optical_mass_in_electron_masses": 0.442, "unscreened_plasma_energy_eV": 1.32, "states_at_the_fermi_level_per_eV_cm3": 4.5e+21}}, "band_at_the_fermi_surface": {"slope_over_the_undoped_band's": 1.01, "at_each_pair_of_k_points": [1.02, 1.02, 1.01, 1.01], "with_only_the_seven_nearest_put_down_to_the_array": 0.98, "with_the_array's_own_slowing": 0.93, "weight_kept_percent": 89, "on_the_dopant_percent": 3.8, "mostly_in_its_shell": "d", "on_the_replaced_atom_when_undoped_percent": 0.8}, "scattering_potential_for_holes_eV_ang3": 79.0}, "r²SCAN, a meta-GGA": {"k_mesh": "6×6×6, shifted off Γ", "spin": "It was run without spin.", "outcome": "Each dopant gives 1 free hole to the host's valence band, or 5.6×10²⁰ cm⁻³.", "gap_change_eV": -0.065, "conduction_edge": {"shift_eV": 0.034, "weight_kept_percent": 100, "on_the_dopant_percent": 1.3}, "valence_edge": {"shift_eV": 0.1, "weight_kept_percent": 95, "on_the_dopant_percent": 3.3}, "free_holes": {"with_the_dopant": {"fermi_level_below_the_valence_edge_eV": 0.171, "fermi_level_below_the_conduction_edge_eV": 0.234, "absorption_edge's_rise_eV": 0.278, "optical_mass_in_electron_masses": 0.462, "unscreened_plasma_energy_eV": 1.29}, "undoped_in_a_uniform_background": {"gap_change_eV": 0.01, "fermi_level_below_the_valence_edge_eV": 0.181, "absorption_edge's_rise_eV": 0.364, "optical_mass_in_electron_masses": 0.466, "unscreened_plasma_energy_eV": 1.28}, "undoped_with_rigid_bands": {"fermi_level_below_the_valence_edge_eV": 0.182, "absorption_edge's_rise_eV": 0.354, "optical_mass_in_electron_masses": 0.463, "unscreened_plasma_energy_eV": 1.29, "states_at_the_fermi_level_per_eV_cm3": 4.7e+21}, "rigid_bands'_change_with_spin_orbit_coupling": {"fermi_level's_depth_eV": 0.095, "optical_mass_percent": 25}}, "band_at_the_fermi_surface": {"slope_over_the_undoped_band's": 1.0, "at_each_pair_of_k_points": [1.0, 1.01, 1.0, 1.0], "with_only_the_seven_nearest_put_down_to_the_array": 0.97, "with_the_array's_own_slowing": 0.92, "weight_kept_percent": 88, "on_the_dopant_percent": 4.2, "mostly_in_its_shell": "d", "on_the_replaced_atom_when_undoped_percent": 0.8}, "scattering_potential_for_holes_eV_ang3": 76.0}, "TASK, a meta-GGA made for band gaps": {"k_mesh": "6×6×6, shifted off Γ", "spin": "It was run without spin.", "outcome": "Each dopant gives 1 free hole to the host's valence band, or 5.6×10²⁰ cm⁻³.", "gap_change_eV": -0.081, "conduction_edge": {"shift_eV": 0.031, "weight_kept_percent": 100, "on_the_dopant_percent": 1.7}, "valence_edge": {"shift_eV": 0.112, "weight_kept_percent": 94, "on_the_dopant_percent": 3.6}, "free_holes": {"with_the_dopant": {"fermi_level_below_the_valence_edge_eV": 0.175, "fermi_level_below_the_conduction_edge_eV": 0.747, "absorption_edge's_rise_eV": 0.257, "optical_mass_in_electron_masses": 0.452, "unscreened_plasma_energy_eV": 1.3}, "undoped_in_a_uniform_background": {"gap_change_eV": 0.012, "fermi_level_below_the_valence_edge_eV": 0.187, "absorption_edge's_rise_eV": 0.362, "optical_mass_in_electron_masses": 0.454, "unscreened_plasma_energy_eV": 1.3}, "undoped_with_rigid_bands": {"fermi_level_below_the_valence_edge_eV": 0.188, "absorption_edge's_rise_eV": 0.351, "optical_mass_in_electron_masses": 0.451, "unscreened_plasma_energy_eV": 1.3, "states_at_the_fermi_level_per_eV_cm3": 4.5e+21}}, "band_at_the_fermi_surface": {"slope_over_the_undoped_band's": 1.0, "at_each_pair_of_k_points": [1.0, 1.01, 0.99, 0.99], "with_only_the_seven_nearest_put_down_to_the_array": 0.96, "with_the_array's_own_slowing": 0.91, "weight_kept_percent": 87, "on_the_dopant_percent": 4.6, "mostly_in_its_shell": "d", "on_the_replaced_atom_when_undoped_percent": 0.8}, "scattering_potential_for_holes_eV_ang3": 85.0}, "LAK, a meta-GGA made for gaps and bonding": {"k_mesh": "6×6×6, shifted off Γ", "spin": "It was run without spin.", "outcome": "Each dopant gives 1 free hole to the host's valence band, or 5.6×10²⁰ cm⁻³.", "gap_change_eV": -0.087, "conduction_edge": {"shift_eV": 0.029, "weight_kept_percent": 100, "on_the_dopant_percent": 1.4}, "valence_edge": {"shift_eV": 0.116, "weight_kept_percent": 93, "on_the_dopant_percent": 3.9}, "free_holes": {"with_the_dopant": {"fermi_level_below_the_valence_edge_eV": 0.161, "fermi_level_below_the_conduction_edge_eV": 0.662, "absorption_edge's_rise_eV": 0.23, "optical_mass_in_electron_masses": 0.481, "unscreened_plasma_energy_eV": 1.26}, "undoped_in_a_uniform_background": {"gap_change_eV": 0.005, "fermi_level_below_the_valence_edge_eV": 0.175, "absorption_edge's_rise_eV": 0.335, "optical_mass_in_electron_masses": 0.483, "unscreened_plasma_energy_eV": 1.26}, "undoped_with_rigid_bands": {"fermi_level_below_the_valence_edge_eV": 0.176, "absorption_edge's_rise_eV": 0.331, "optical_mass_in_electron_masses": 0.481, "unscreened_plasma_energy_eV": 1.26, "states_at_the_fermi_level_per_eV_cm3": 4.9e+21}}, "band_at_the_fermi_surface": {"slope_over_the_undoped_band's": 1.0, "at_each_pair_of_k_points": [1.0, 1.01, 0.99, 0.99], "with_only_the_seven_nearest_put_down_to_the_array": 0.95, "with_the_array's_own_slowing": 0.89, "weight_kept_percent": 85, "on_the_dopant_percent": 5.1, "mostly_in_its_shell": "d", "on_the_replaced_atom_when_undoped_percent": 0.8}, "scattering_potential_for_holes_eV_ang3": 87.0}}, "run_times": ["PBEsol relaxation of a doped cell in VASP, 6 runs (64 atoms): 239 to 476 s each on 8 vCPUs (AMD EPYC, Intel Xeon).", "r²SCAN relaxation of a doped cell in VASP, 2 runs (64 atoms): 721 to 3,283 s each on 32 vCPUs (AMD EPYC, Intel Xeon).", "r²SCAN bands of the doped cell in VASP (64 atoms): 1,026 s on 32 vCPUs (Intel Xeon).", "r²SCAN stress of the doped cell in VASP (64 atoms): 1,015 s on 32 vCPUs (AMD EPYC).", "r²SCAN stress of the undoped cell in VASP (64 atoms): 1,193 s on 32 vCPUs (AMD EPYC).", "r²SCAN bands of the undoped cell in VASP (64 atoms): 1,081 s on 32 vCPUs (AMD EPYC).", "r²SCAN bands of the undoped cell with carriers in a uniform background in VASP (64 atoms): 1,328 s on 32 vCPUs (AMD EPYC).", "TASK bands of the doped cell in VASP (64 atoms): 1,140 s on 32 vCPUs (Intel Xeon).", "TASK bands of the undoped cell in VASP (64 atoms): 1,298 s on 32 vCPUs (AMD EPYC).", "TASK bands of the undoped cell with carriers in a uniform background in VASP (64 atoms): 1,175 s on 32 vCPUs (AMD EPYC).", "LAK bands of the doped cell in VASP (64 atoms): 703 s on 32 vCPUs (AMD EPYC).", "LAK bands of the undoped cell in VASP (64 atoms): 1,475 s on 32 vCPUs (AMD EPYC).", "LAK bands of the undoped cell with carriers in a uniform background in VASP (64 atoms): 1,280 s on 32 vCPUs (AMD EPYC).", "HSE06 bands of the doped cell in VASP (64 atoms): 7,752 s on 32 vCPUs (AMD EPYC).", "HSE06 bands of the undoped cell in VASP (64 atoms): 7,566 s on 32 vCPUs (AMD EPYC).", "HSE06 bands of the undoped cell with carriers in a uniform background in VASP (64 atoms): 8,562 s on 32 vCPUs (AMD EPYC)."]}